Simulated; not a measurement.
{"formula": "Cs4Be3O5", "space_group": "C2/c", "property": "band gap", "method": {"name": "HSE06, without phonons or spin–orbit coupling, but for the values that name the coupling", "program": "dft", "known_error": "In our tests on four oxides of alkali or alkaline-earth metals to which it gave over 4 eV, HSE06 was 1.0 to 1.7 eV narrower than the measured band gap."}, "notes": ["HSE06's band edges were sought on its k-mesh, at points where the ground state's bands lie at or near their edges, and where its own levels pointed to a narrower gap. So a place that symmetry doesn't fix is usually taken from those bands, and is only rough.", "Coordinates of k are in the reciprocal axes of the conventional cell.", "In hindsight, the tests on four oxides probably overstate HSE06's error by about a fifth, since for Li₂O and CaO they set its indirect gap against a measured one that is probably direct. With its direct gaps for those two, HSE06 is about 0.8 to 1.35 eV too narrow."], "values": {"band_gap_eV": 4.77, "gap_type": "indirect", "valence_top_at": "near k = (0.41, 0, −0.59)", "conduction_bottom_at": "Γ", "least_direct_gap_eV": 4.82, "least_direct_gap_at": "Γ", "band_gap_with_spin_orbit_eV": 4.77}, "structure": {"cell": {"a": 11.501, "b": 7.349, "c": 11.962, "beta": 117.65}, "sites": [["Cs", "8f", 0.1615, 0.0989, 0.0691], ["Cs", "8f", 0.1654, 0.397, 0.5944], ["Be", "4e", 0, 0.0272, 0.25], ["Be", "4e", 0, 0.318, 0.25], ["Be", "4e", 0, 0.7366, 0.25], ["O", "4e", 0, 0.5277, 0.25], ["O", "8f", 0.0543, 0.1837, 0.3652], ["O", "8f", 0.1063, 0.1318, 0.749]], "relaxed_in": "r²SCAN", "starting_structure": "a calculated one from the Open Quantum Materials Database"}, "ground_state": {"method": "r²SCAN", "program": "dft", "energy_above_hull_meV_per_atom": 9, "band_gap_eV": 3.96, "magnetic_order": "none"}, "notes_on_the_results": {"notes": ["Spin–orbit coupling doesn't change the gap in r²SCAN on this structure, and so is taken not to change HSE06's."]}, "run_times": {"this_property": ["HSE06 single point with band energies (24 atoms, 15 k-points, bands at 6 k-points): 14 s on 16 vCPUs (AMD EPYC).", "r²SCAN+SOC single point with band energies (24 atoms, 24 k-points, with a search for the band edges over many further k-points): 16 s on 16 vCPUs (AMD EPYC).", "Together these used 8.0 vCPU-minutes.", "Of these, the runs added for a study of the band edges with spin–orbit coupling (methods run: r²SCAN+SOC) used 4.3 vCPU-minutes.", "A calculation may also rest on runs that weren't added for it."]}}